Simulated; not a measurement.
{"formula": "Pd3Au3Ga2", "space_group": "P-62m", "property": "relaxed structure and formation energy", "method": {"name": "r²SCAN", "program": "dft", "known_error": "On alloys and other crystals with few anions or none in our tests, it missed measured formation enthalpies by 0.05 eV per atom and volumes by 1.5% on average. Its competing phases and elements may have used any of our builds. Put on one zero, their energies agreed within 0.13 meV per atom in nine of ten, but about one magnetic run in fifty ended in another state."}, "notes": ["A learned potential took the relaxation's first steps, and DFT finished it. No distortion of lower symmetry was looked for, except any that an order of spins or orbitals brings, so the crystal may be unstable against one.", "The values with spin–orbit coupling rest on a further run, with no atom moved. All the others leave it out.", "The hull is built from a list of measured and predicted phases of these elements, in the same method. Most of those were relaxed by a learned potential and then loosely by DFT, which in a few left the potential's cell as it was.", "In our tests the cohesive energies of 22 transition metals missed by 0.4 eV per atom on average, and a compound carries its elements' errors in proportion.", "The states at the Fermi level are averaged over about 0.1 eV.", "The formation energy is relative to fcc Pd (ferromagnetic in r²SCAN, unlike the real metal; the moments lower that metal by about 10 meV per Pd atom), fcc Au and α-Ga.", "Our list of phases has no other structure of this formula, so none was compared."], "values": {"formation_energy_eV_per_atom": -0.368, "energy_above_hull_meV_per_atom": 37, "cohesive_energy_eV_per_atom": 3.9, "band_gap_eV": 0.0, "states_at_fermi_level_per_eV_per_atom": 0.47, "unenhanced_sommerfeld_coefficient_mJ_per_K2_per_mol_of_atoms": 1.1, "density_g_per_cm3": 13.77, "volume_Å3_per_atom": 15.82, "magnetic_order": "none", "formation_energy_with_spin_orbit_eV_per_atom": -0.368, "band_gap_with_spin_orbit_eV": 0.0, "states_at_fermi_level_with_spin_orbit_per_eV_per_atom": 0.48, "dimensions_of_bonding": 3, "is_polar": false, "nearest_neighbours_Å": {"Pd–Ga": 2.6, "Au–Ga": 2.75}, "neighbours": {"Pd": "4 Ga at 2.60 Å, 6 Au (4 at 2.87 and 2 at 2.95 Å) and 2 Pd at 2.96 Å", "Au": "2 Ga at 2.75 Å, 6 Pd (4 at 2.87 and 2 at 2.95 Å) and 4 Au (2 at 2.87 and 2 at 2.96 Å)", "Ga": "6 Pd at 2.60 Å, 3 Au at 2.75 Å and 2 Ga at 2.96 Å"}, "lowest_mixture_of_other_formulas": [{"formula": "Pd2Ga", "space_group": "Pnma", "share_of_atoms": 0.375, "formation_energy_eV_per_atom": -0.645, "structure_is_from": "the Materials Project"}, {"formula": "Au", "share_of_atoms": 0.375}, {"formula": "PdGa", "space_group": "P2_13", "share_of_atoms": 0.25, "formation_energy_eV_per_atom": -0.656, "structure_is_from": "the Materials Project"}], "energy_above_that_mixture_meV_per_atom": 37}, "structure": {"cell": {"a": 7.032, "c": 2.955}, "sites": [["Pd", "3f", 0.4015, 0, 0], ["Au", "3g", 0.7641, 0, 0.5], ["Ga", "2d", "1/3", "2/3", 0.5]], "relaxed_in": "r²SCAN", "before_relaxation": {"source": "a calculated one from the Alexandria database", "space_group": "P-62m", "cell": {"a": 7.041, "c": 3.049}, "sites": [["Pd", "3f", 0.4014, 0, 0], ["Au", "3g", 0.763, 0, 0.5], ["Ga", "2d", "1/3", "2/3", 0.5]]}}, "notes_on_the_results": {"notes": ["No lower state came from starting with parallel spins."]}, "run_times": {"relaxation_and_ground_state": ["The learned potential PET-MAD, first guess at the structure, which DFT may not use (8 atoms): 15 s on 4 vCPUs (AMD EPYC).", "r²SCAN single point, 5 runs (8 atoms): from 9 s (300 k-points, light settings) to 19 s (833 k-points) on 4 vCPUs (AMD EPYC), summing to 76 s.", "r²SCAN relaxation (8 atoms, 351 k-points, 7 steps): 26 s on 4 vCPUs (AMD EPYC).", "r²SCAN relaxation (8 atoms, 833 k-points, 5 steps): 11 s on 16 vCPUs (AMD EPYC).", "r²SCAN single point with band energies (8 atoms, 468 k-points, bands at 176 k-points): 40 s on 4 vCPUs (AMD EPYC).", "r²SCAN single point with density of states (8 atoms, 160 k-points, 1,280-point k-mesh for the density of states): 25 s on 4 vCPUs (AMD EPYC).", "r²SCAN+SOC single point with density of states (8 atoms, 160 k-points, 1,280-point k-mesh for the density of states): 29 s on 16 vCPUs (AMD EPYC).", "Together these used 23 vCPU-minutes."]}}